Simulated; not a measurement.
{"series": "Ions by the loss of X from PbX4, in the gas", "what_changes": "the ligand X", "about": "These values are gathered from the members' own records, and the series may have further members that aren't given here. A pair of members is compared in the methods that have both. The methods disagree on it if two put it in opposite orders, each by more than any stated margin, and it's otherwise too close to tell if one is within that margin. Signs are counted likewise. A percentage is null where the mean size is within the margin. Agreement between methods doesn't show that they're right.", "quantities": [{"quantity": "the threshold at 0 K of dissociative attachment, with the electron on what is lost, in eV", "methods_and_checks": ["A threshold is the least energy that an electron has to bring for the parts at rest, with no barrier or resonance calculated, and a negative one means that the step gives out energy. Single points in PySCF, in a triple-zeta basis with diffuse functions (quadruple zeta for CCSD(T)), on ωB97X-D3(BJ) structures, with a shared spin–orbit shift and, unless the value is vertical, zero-point energy. A member may never have been made. Each ion has the lowest form that any start reached. Other isomers weren't searched for, and may lie lower. Thresholds of attachment aren't checked against measurements."], "members": [{"member": "e⁻ + PbH4 → PbH3 + H⁻ (X = H)", "ωB97M-V": 2.1, "PBE0-D3(BJ)": 2.16, "r²SCAN-D4": 2.05, "B2GP-PLYP-D3(BJ)": 2.24, "CCSD(T)": 2.12}, {"member": "e⁻ + PbMe4 → PbMe3 + CH3⁻ (X = Me)", "ωB97M-V": 2.42, "PBE0-D3(BJ)": 2.44, "r²SCAN-D4": 2.27, "B2GP-PLYP-D3(BJ)": 2.43, "CCSD(T)": 2.42}, {"member": "e⁻ + PbF4 → PbF3 + F⁻ (X = F)", "ωB97M-V": -0.28, "PBE0-D3(BJ)": -0.35, "r²SCAN-D4": -0.34, "B2GP-PLYP-D3(BJ)": -0.39, "CCSD(T)": -0.14}, {"member": "e⁻ + PbCl4 → PbCl3 + Cl⁻ (X = Cl)", "ωB97M-V": -1.0, "PBE0-D3(BJ)": -1.04, "r²SCAN-D4": -1.14, "B2GP-PLYP-D3(BJ)": -1.06, "CCSD(T)": -0.95}, {"member": "e⁻ + PbI4 → PbI3 + I⁻ (X = I)", "ωB97M-V": -1.41, "PBE0-D3(BJ)": -1.41, "r²SCAN-D4": -1.56, "B2GP-PLYP-D3(BJ)": -1.33, "CCSD(T)": -1.4}, {"member": "e⁻ + Pb(OH)4 → Pb(OH)3 + OH⁻ (X = OH, hydroxo)", "ωB97M-V": 0.79, "PBE0-D3(BJ)": 0.74, "r²SCAN-D4": 0.63, "B2GP-PLYP-D3(BJ)": 0.68, "CCSD(T)": 0.84}], "agreement": {"margin": 0.05, "all methods": {"on_each_member's_sign": {"agree": 6, "disagree": 0}, "on_each_pair's_order": {"agree": 15, "disagree": 0}}, "PBE0-D3(BJ) against ωB97M-V": {"on_each_member's_sign": {"agree": 6, "disagree": 0}, "on_each_pair's_order": {"agree": 15, "disagree": 0}, "mean_difference": -0.0133, "mean_absolute_difference_as_percent_of_the_mean_size": 3.0, "mean_absolute_difference_in_changes_between_members_as_percent_of_their_mean_size": 3.0}, "r²SCAN-D4 against ωB97M-V": {"on_each_member's_sign": {"agree": 6, "disagree": 0}, "on_each_pair's_order": {"agree": 15, "disagree": 0}, "mean_difference": -0.118, "mean_absolute_difference_as_percent_of_the_mean_size": 8.9, "mean_absolute_difference_in_changes_between_members_as_percent_of_their_mean_size": 2.8}, "B2GP-PLYP-D3(BJ) against ωB97M-V": {"on_each_member's_sign": {"agree": 6, "disagree": 0}, "on_each_pair's_order": {"agree": 15, "disagree": 0}, "mean_difference": -0.00833, "mean_absolute_difference_as_percent_of_the_mean_size": 6.4, "mean_absolute_difference_in_changes_between_members_as_percent_of_their_mean_size": 6.4}, "CCSD(T) against ωB97M-V": {"on_each_member's_sign": {"agree": 6, "disagree": 0}, "on_each_pair's_order": {"agree": 15, "disagree": 0}, "mean_difference": 0.045, "mean_absolute_difference_as_percent_of_the_mean_size": 3.4, "mean_absolute_difference_in_changes_between_members_as_percent_of_their_mean_size": 2.9}}}, {"quantity": "the threshold at 0 K of dissociative ionisation, in eV", "methods_and_checks": ["A threshold is the least energy that an electron has to bring for the parts at rest, with no barrier or resonance calculated, and a negative one means that the step gives out energy. Single points in PySCF, in a triple-zeta basis with diffuse functions (quadruple zeta for CCSD(T)), on ωB97X-D3(BJ) structures, with a shared spin–orbit shift and, unless the value is vertical, zero-point energy. A member may never have been made. Each ion has the lowest form that any start reached. Other isomers weren't searched for, and may lie lower. The check that follows covers only the members that are marked as within it. On 16 measured thresholds of dissociative ionisation (of halomethanes, three hydrides and three carbonyls), ωB97M-V is off by a mean of 0.25 eV (2.1%), which passes the limit of 3% that was set beforehand, as do its trends."], "members": [{"member": "e⁻ + PbH4 → PbH3⁺ + H + 2 e⁻ (X = H)", "ωB97M-V": 10.27, "PBE0-D3(BJ)": 10.22, "r²SCAN-D4": 10.3, "B2GP-PLYP-D3(BJ)": 10.17, "CCSD(T)": 10.3}, {"member": "e⁻ + PbF4 → PbF3⁺ + F + 2 e⁻ (X = F)", "ωB97M-V": 13.94, "PBE0-D3(BJ)": 13.8, "r²SCAN-D4": 13.91, "B2GP-PLYP-D3(BJ)": 13.88, "CCSD(T)": 13.95}, {"member": "e⁻ + PbCl4 → PbCl3⁺ + Cl + 2 e⁻ (X = Cl)", "ωB97M-V": 11.81, "PBE0-D3(BJ)": 11.76, "r²SCAN-D4": 11.82, "B2GP-PLYP-D3(BJ)": 11.74, "CCSD(T)": 11.78}, {"member": "e⁻ + PbI4 → PbI3⁺ (rearranged) + I + 2 e⁻ (X = I)", "note": "PbI3⁺ has 1 new I–I contact at a bonding distance (2.63 Å). So this value isn't comparable with an intact ion's.", "ωB97M-V": 9.27, "PBE0-D3(BJ)": 9.37, "r²SCAN-D4": 9.41, "B2GP-PLYP-D3(BJ)": 9.3, "CCSD(T)": 9.22}, {"member": "e⁻ + Pb(OH)4 → Pb(OH)3⁺ + OH + 2 e⁻ (X = OH, hydroxo)", "ωB97M-V": 11.2, "PBE0-D3(BJ)": 11.05, "r²SCAN-D4": 11.07, "B2GP-PLYP-D3(BJ)": 11.13, "CCSD(T)": 11.23}], "agreement": {"margin": 0.05, "all methods": {"on_each_member's_sign": {"agree": 5, "disagree": 0}, "on_each_pair's_order": {"agree": 10, "disagree": 0}}, "PBE0-D3(BJ) against ωB97M-V": {"on_each_member's_sign": {"agree": 5, "disagree": 0}, "on_each_pair's_order": {"agree": 10, "disagree": 0}, "mean_difference": -0.058, "mean_absolute_difference_as_percent_of_the_mean_size": 0.9, "mean_absolute_difference_in_changes_between_members_as_percent_of_their_mean_size": 5.4}, "r²SCAN-D4 against ωB97M-V": {"on_each_member's_sign": {"agree": 5, "disagree": 0}, "on_each_pair's_order": {"agree": 10, "disagree": 0}, "mean_difference": 0.004, "mean_absolute_difference_as_percent_of_the_mean_size": 0.6, "mean_absolute_difference_in_changes_between_members_as_percent_of_their_mean_size": 5.5}, "B2GP-PLYP-D3(BJ) against ωB97M-V": {"on_each_member's_sign": {"agree": 5, "disagree": 0}, "on_each_pair's_order": {"agree": 10, "disagree": 0}, "mean_difference": -0.054, "mean_absolute_difference_as_percent_of_the_mean_size": 0.6, "mean_absolute_difference_in_changes_between_members_as_percent_of_their_mean_size": 2.5}, "CCSD(T) against ωB97M-V": {"on_each_member's_sign": {"agree": 5, "disagree": 0}, "on_each_pair's_order": {"agree": 10, "disagree": 0}, "mean_difference": -0.002, "mean_absolute_difference_as_percent_of_the_mean_size": 0.3, "mean_absolute_difference_in_changes_between_members_as_percent_of_their_mean_size": 2.0}}}, {"quantity": "the threshold at 0 K of dissociative attachment, with the electron on what remains, in eV", "methods_and_checks": ["A threshold is the least energy that an electron has to bring for the parts at rest, with no barrier or resonance calculated, and a negative one means that the step gives out energy. Single points in PySCF, in a triple-zeta basis with diffuse functions (quadruple zeta for CCSD(T)), on ωB97X-D3(BJ) structures, with a shared spin–orbit shift and, unless the value is vertical, zero-point energy. A member may never have been made. Each ion has the lowest form that any start reached. Other isomers weren't searched for, and may lie lower. Thresholds of attachment aren't checked against measurements."], "members": [{"member": "e⁻ + PbH4 → PbH3⁻ + H (X = H)", "ωB97M-V": 0.71, "PBE0-D3(BJ)": 0.61, "r²SCAN-D4": 0.57, "B2GP-PLYP-D3(BJ)": 0.58, "CCSD(T)": 0.62}, {"member": "e⁻ + PbF4 → PbF3⁻ + F (X = F)", "ωB97M-V": -1.95, "PBE0-D3(BJ)": -1.98, "r²SCAN-D4": -1.83, "B2GP-PLYP-D3(BJ)": -2.17, "CCSD(T)": -1.94}, {"member": "e⁻ + PbCl4 → PbCl3⁻ + Cl (X = Cl)", "ωB97M-V": -2.22, "PBE0-D3(BJ)": -2.18, "r²SCAN-D4": -2.21, "B2GP-PLYP-D3(BJ)": -2.41, "CCSD(T)": -2.29}, {"member": "e⁻ + PbI4 → PbI3⁻ + I (X = I)", "ωB97M-V": -2.8, "PBE0-D3(BJ)": -2.61, "r²SCAN-D4": -2.7, "B2GP-PLYP-D3(BJ)": -2.68, "CCSD(T)": -2.78}, {"member": "e⁻ + Pb(OH)4 → Pb(OH)3⁻ + OH (X = OH, hydroxo)", "ωB97M-V": -1.19, "PBE0-D3(BJ)": -1.18, "r²SCAN-D4": -1.19, "B2GP-PLYP-D3(BJ)": -1.31, "CCSD(T)": -1.15}], "agreement": {"margin": 0.05, "all methods": {"on_each_member's_sign": {"agree": 5, "disagree": 0}, "on_each_pair's_order": {"agree": 10, "disagree": 0}}, "PBE0-D3(BJ) against ωB97M-V": {"on_each_member's_sign": {"agree": 5, "disagree": 0}, "on_each_pair's_order": {"agree": 10, "disagree": 0}, "mean_difference": 0.022, "mean_absolute_difference_as_percent_of_the_mean_size": 4.2, "mean_absolute_difference_in_changes_between_members_as_percent_of_their_mean_size": 8.1}, "r²SCAN-D4 against ωB97M-V": {"on_each_member's_sign": {"agree": 5, "disagree": 0}, "on_each_pair's_order": {"agree": 10, "disagree": 0}, "mean_difference": 0.018, "mean_absolute_difference_as_percent_of_the_mean_size": 4.2, "mean_absolute_difference_in_changes_between_members_as_percent_of_their_mean_size": 7.7}, "B2GP-PLYP-D3(BJ) against ωB97M-V": {"on_each_member's_sign": {"agree": 5, "disagree": 0}, "on_each_pair's_order": {"agree": 10, "disagree": 0}, "mean_difference": -0.108, "mean_absolute_difference_as_percent_of_the_mean_size": 8.8, "mean_absolute_difference_in_changes_between_members_as_percent_of_their_mean_size": 9.3}, "CCSD(T) against ωB97M-V": {"on_each_member's_sign": {"agree": 5, "disagree": 0}, "on_each_pair's_order": {"agree": 10, "disagree": 0}, "mean_difference": -0.018, "mean_absolute_difference_as_percent_of_the_mean_size": 2.6, "mean_absolute_difference_in_changes_between_members_as_percent_of_their_mean_size": 4.3}}}]}